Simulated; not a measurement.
{"material": "amorphous B₀.₉Hf₀.₁O₀.₉₄N₀.₄ on 4H-SiC", "family": "amorphous insulators on GaN and silicon carbide", "design": {"channel": "4H-SiC", "host": "B", "guest": "Hf", "share": 0.1, "nitrogen": 0.3}, "what": "one periodic stack of amorphous B₀.₉Hf₀.₁O₀.₉₄N₀.₄ and 4H-SiC(0001), with two interfaces", "formula": "Hf5B49C120H24N25O58Si120", "method": "Quenched from the melt with the learned potential PET-MAD, and partly relaxed in r²SCAN with the channel's inner planes held. The barriers use this stack's line-up, HSE06 edges for the channel, and dielectric-dependent PBE0 edges for the vibrating glass. The channel is two mirrored halves, whose backs are capped with hydrogen and face each other across a gap.", "check_against_measurements": {"summary": "Barriers for holes were compared with 18 photoemission values from three groups, mostly of simple oxides on GaN. A change of insulator within one group's values was 0.63 eV off, against 1.03 eV for predicting no change, but among the metal oxides alone it was hardly better than predicting no change. Barriers for electrons failed the same check (1.6 eV off, no better than no change), and oxynitrides, the interface's own dipole and the other properties are unchecked.", "properties": {"barrier for holes": {"bar": "missed, with an error in a change of 0.63 eV, where 0.5 was allowed and predicting no change gives 1.03", "least_change_taken_as_resolved": "0.65 eV"}}, "failed": {"barrier for electrons": "an error in a change of 1.63 eV, against a bar of 0.50 and 1.60 for predicting no change"}}, "known_limit": "Against 12 measured cases on GaN and SiC, ten of this method's conduction edges were within about 0.8 eV, as often high as low. MgO's was about 3 eV too low, and that of an oxide of Al and Ti 1.5 eV too high. So a change in the barrier for electrons between insulators was no better than predicting none.", "caveats": ["By our own rule, a cell is partly crystallised if its cations' strongest Bragg peak is over half a perfect crystal's. Glassy ones have 0.15 to 0.4 of it, and some lie between.", "The hybrid's gaps of these glasses can miss those of real films by about 2 eV either way. Silica's is 9.9 eV against a measured 8.9 (Afanas'ev and Stesmans, 2000), and MgO's barriers on GaN are 2.3 eV for holes and 0.1 for electrons, against a measured 1.2 and 2.8 (Supardan and colleagues, 2019)."], "quench_ps": 13.8, "partly_crystallised": false, "strongest_bragg_peak_of_the_cations": 0.127, "barriers_ev": {"electrons": 2.491, "holes": 1.637}, "r2scan_gap_at_one_k_point_ev": 0.385, "largest_force_left_ev_angstrom": 0.73, "structure_from_learned_potential": {"lattice_angstrom": [[9.228, 5.328, 0.0], [-9.228, 5.328, 0.0], [0.0, 0.0, 47.045]], "sites_fractional": [["Si", 0.0027, 0.4982, 0.5826], ["Si", 0.1774, 0.8333, 0.5836], ["Si", 0.9946, 0.0013, 0.5849], ["Si", 0.1718, 0.3426, 0.5834], ["Si", 0.3358, 0.6708, 0.5798], ["Si", 0.3345, 0.1668, 0.5832], ["Si", 0.4979, 0.5011, 0.5811], ["Si", 0.6625, 0.8357, 0.5822], ["Si", 0.5018, 0.0061, 0.5795], ["Si", 0.6664, 0.33, 0.5847], ["Si", 0.8206, 0.6626, 0.585], ["Si", 0.8281, 0.1634, 0.5844], ["C", 0.1653, 0.6648, 0.5683], ["C", 0.3321, 0.0027, 0.5681], ["C", 0.166, 0.1688, 0.5717], ["C", 0.3342, 0.5022, 0.5678], ["C", 0.5, 0.8369, 0.5673], ["C", 0.5016, 0.3335, 0.5701], ["C", 0.6641, 0.6684, 0.5686], ["C", 0.8324, 0.0001, 0.5694], ["C", 0.6703, 0.172, 0.5682], ["C", 0.8332, 0.5006, 0.572], ["C", 0.9997, 0.8319, 0.5738], ["C", 0.9994, 0.3306, 0.5702], ["Si", 0.166, 0.6663, 0.5286], ["Si", 0.3327, 0.0005, 0.5286], ["Si", 0.166, 0.1669, 0.53], ["Si", 0.3333, 0.5002, 0.5284], ["Si", 0.5004, 0.8339, 0.5281], ["Si", 0.5007, 0.3328, 0.5294], ["Si", 0.6665, 0.6673, 0.5289], ["Si", 0.8332, 0.0003, 0.5294], ["Si", 0.6679, 0.1684, 0.5288], ["Si", 0.833, 0.5, 0.5301], ["Si", 0.9996, 0.8329, 0.5306], ["Si", 0.9997, 0.3322, 0.5296], ["C", 0.1667, 0.5, 0.5157], ["C", 0.3333, 0.8333, 0.5157], ["C", 0.1667, 1.0, 0.5157], ["C", 0.3333, 0.3333, 0.5157], ["C", 0.5, 0.6667, 0.5157], ["C", 0.5, 0.1667, 0.5157], ["C", 0.6667, 0.5, 0.5157], ["C", 0.8333, 0.8333, 0.5157], ["C", 0.6667, 1.0, 0.5157], ["C", 0.8333, 0.3333, 0.5157], ["C", 0.0, 0.6667, 0.5157], ["C", 0.0, 0.1667, 0.5157], ["Si", 0.1667, 0.5, 0.4755], ["Si", 0.3333, 0.8333, 0.4755], ["Si", 0.1667, 1.0, 0.4755], ["Si", 0.3333, 0.3333, 0.4755], ["Si", 0.5, 0.6667, 0.4755], ["Si", 0.5, 0.1667, 0.4755], ["Si", 0.6667, 0.5, 0.4755], ["Si", 0.8333, 0.8333, 0.4755], ["Si", 0.6667, 1.0, 0.4755], ["Si", 0.8333, 0.3333, 0.4755], ["Si", 0.0, 0.6667, 0.4755], ["Si", 0.0, 0.1667, 0.4755], ["C", 0.1667, 0.6667, 0.4621], ["C", 0.3333, 0.0, 0.4621], ["C", 0.1667, 0.1667, 0.4621], ["C", 0.3333, 0.5, 0.4621], ["C", 0.5, 0.8333, 0.4621], ["C", 0.5, 0.3333, 0.4621], ["C", 0.6667, 0.6667, 0.4621], ["C", 0.8333, 0.0, 0.4621], ["C", 0.6667, 0.1667, 0.4621], ["C", 0.8333, 0.5, 0.4621], ["C", 0.0, 0.8333, 0.4621], ["C", 0.0, 0.3333, 0.4621], ["Si", 0.1667, 0.6667, 0.4219], ["Si", 0.3333, 0.0, 0.4219], ["Si", 0.1667, 0.1667, 0.4219], ["Si", 0.3333, 0.5, 0.4219], ["Si", 0.5, 0.8333, 0.4219], ["Si", 0.5, 0.3333, 0.4219], ["Si", 0.6667, 0.6667, 0.4219], ["Si", 0.8333, 0.0, 0.4219], ["Si", 0.6667, 0.1667, 0.4219], ["Si", 0.8333, 0.5, 0.4219], ["Si", 0.0, 0.8333, 0.4219], ["Si", 0.0, 0.3333, 0.4219], ["C", 1.0, 0.5, 0.4087], ["C", 0.1667, 0.8333, 0.4087], ["C", 0.0, 0.0, 0.4087], ["C", 0.1667, 0.3333, 0.4087], ["C", 0.3333, 0.6667, 0.4087], ["C", 0.3333, 0.1667, 0.4087], ["C", 0.5, 0.5, 0.4087], ["C", 0.6667, 0.8333, 0.4087], ["C", 0.5, 1.0, 0.4087], ["C", 0.6667, 0.3333, 0.4087], ["C", 0.8333, 0.6667, 0.4087], ["C", 0.8333, 0.1667, 0.4087], ["Si", 1.0, 0.5, 0.3684], ["Si", 0.1667, 0.8333, 0.3684], ["Si", 0.0, 0.0, 0.3684], ["Si", 0.1667, 0.3333, 0.3684], ["Si", 0.3333, 0.6667, 0.3684], ["Si", 0.3333, 0.1667, 0.3684], ["Si", 0.5, 0.5, 0.3684], ["Si", 0.6667, 0.8333, 0.3684], ["Si", 0.5, 1.0, 0.3684], ["Si", 0.6667, 0.3333, 0.3684], ["Si", 0.8333, 0.6667, 0.3684], ["Si", 0.8333, 0.1667, 0.3684], ["C", 0.1667, 0.6667, 0.355], ["C", 0.3333, 0.0, 0.355], ["C", 0.1667, 0.1667, 0.355], ["C", 0.3333, 0.5, 0.355], ["C", 0.5, 0.8333, 0.355], ["C", 0.5, 0.3333, 0.355], ["C", 0.6667, 0.6667, 0.355], ["C", 0.8333, 0.0, 0.355], ["C", 0.6667, 0.1667, 0.355], ["C", 0.8333, 0.5, 0.355], ["C", 0.0, 0.8333, 0.355], ["C", 0.0, 0.3333, 0.355], ["H", 0.1667, 0.6667, 0.3323], ["H", 0.3333, 0.0, 0.3323], ["H", 0.1667, 0.1667, 0.3323], ["H", 0.3333, 0.5, 0.3323], ["H", 0.5, 0.8333, 0.3323], ["H", 0.5, 0.3333, 0.3323], ["H", 0.6667, 0.6667, 0.3323], ["H", 0.8333, 0.0, 0.3323], ["H", 0.6667, 0.1667, 0.3323], ["H", 0.8333, 0.5, 0.3323], ["H", 0.0, 0.8333, 0.3323], ["H", 0.0, 0.3333, 0.3323], ["Si", 0.9997, 0.4986, 0.0009], ["Si", 0.1601, 0.833, 0.0011], ["Si", 0.9971, 0.0026, 0.0008], ["Si", 0.17, 0.3424, 0.9977], ["Si", 0.3379, 0.6805, 0.9997], ["Si", 0.3413, 0.1687, 0.9998], ["Si", 0.5018, 0.5016, 0.0076], ["Si", 0.6679, 0.8329, 0.0004], ["Si", 0.5017, 0.9986, 0.0006], ["Si", 0.6694, 0.3434, 0.0016], ["Si", 0.8322, 0.665, 0.9986], ["Si", 0.8374, 0.1657, 0.0], ["C", 0.1663, 0.6677, 0.0134], ["C", 0.333, 0.9992, 0.0132], ["C", 0.1714, 0.1722, 0.0105], ["C", 0.3361, 0.5075, 0.0118], ["C", 0.5045, 0.8359, 0.0144], ["C", 0.4991, 0.3338, 0.0156], ["C", 0.6687, 0.6672, 0.014], ["C", 0.8315, 0.9996, 0.0145], ["C", 0.6688, 0.1707, 0.0116], ["C", 0.8373, 0.5042, 0.0138], ["C", 0.9947, 0.8344, 0.0135], ["C", 0.0024, 0.3335, 0.0134], ["Si", 0.1666, 0.667, 0.0536], ["Si", 0.3329, 0.9996, 0.0535], ["Si", 0.1674, 0.1677, 0.0526], ["Si", 0.3329, 0.5014, 0.0538], ["Si", 0.5008, 0.834, 0.054], ["Si", 0.4996, 0.3328, 0.0552], ["Si", 0.6679, 0.6674, 0.0545], ["Si", 0.8327, 0.9999, 0.054], ["Si", 0.6674, 0.1672, 0.0531], ["Si", 0.8346, 0.5011, 0.0538], ["Si", 0.9985, 0.8331, 0.0536], ["Si", 0.0002, 0.3328, 0.0535], ["C", 0.1667, 0.5, 0.0668], ["C", 0.3333, 0.8333, 0.0668], ["C", 0.1667, 1.0, 0.0668], ["C", 0.3333, 0.3333, 0.0668], ["C", 0.5, 0.6667, 0.0668], ["C", 0.5, 0.1667, 0.0668], ["C", 0.6667, 0.5, 0.0668], ["C", 0.8333, 0.8333, 0.0668], ["C", 0.6667, 1.0, 0.0668], ["C", 0.8333, 0.3333, 0.0668], ["C", 0.0, 0.6667, 0.0668], ["C", 0.0, 0.1667, 0.0668], ["Si", 0.1667, 0.5, 0.107], ["Si", 0.3333, 0.8333, 0.107], ["Si", 0.1667, 1.0, 0.107], ["Si", 0.3333, 0.3333, 0.107], ["Si", 0.5, 0.6667, 0.107], ["Si", 0.5, 0.1667, 0.107], ["Si", 0.6667, 0.5, 0.107], ["Si", 0.8333, 0.8333, 0.107], ["Si", 0.6667, 1.0, 0.107], ["Si", 0.8333, 0.3333, 0.107], ["Si", 0.0, 0.6667, 0.107], ["Si", 0.0, 0.1667, 0.107], ["C", 0.1667, 0.6667, 0.1204], ["C", 0.3333, 0.0, 0.1204], ["C", 0.1667, 0.1667, 0.1204], ["C", 0.3333, 0.5, 0.1204], ["C", 0.5, 0.8333, 0.1204], ["C", 0.5, 0.3333, 0.1204], ["C", 0.6667, 0.6667, 0.1204], ["C", 0.8333, 0.0, 0.1204], ["C", 0.6667, 0.1667, 0.1204], ["C", 0.8333, 0.5, 0.1204], ["C", 0.0, 0.8333, 0.1204], ["C", 0.0, 0.3333, 0.1204], ["Si", 0.1667, 0.6667, 0.1606], ["Si", 0.3333, 0.0, 0.1606], ["Si", 0.1667, 0.1667, 0.1606], ["Si", 0.3333, 0.5, 0.1606], ["Si", 0.5, 0.8333, 0.1606], ["Si", 0.5, 0.3333, 0.1606], ["Si", 0.6667, 0.6667, 0.1606], ["Si", 0.8333, 0.0, 0.1606], ["Si", 0.6667, 0.1667, 0.1606], ["Si", 0.8333, 0.5, 0.1606], ["Si", 0.0, 0.8333, 0.1606], ["Si", 0.0, 0.3333, 0.1606], ["C", 1.0, 0.5, 0.1738], ["C", 0.1667, 0.8333, 0.1738], ["C", 0.0, 0.0, 0.1738], ["C", 0.1667, 0.3333, 0.1738], ["C", 0.3333, 0.6667, 0.1738], ["C", 0.3333, 0.1667, 0.1738], ["C", 0.5, 0.5, 0.1738], ["C", 0.6667, 0.8333, 0.1738], ["C", 0.5, 1.0, 0.1738], ["C", 0.6667, 0.3333, 0.1738], ["C", 0.8333, 0.6667, 0.1738], ["C", 0.8333, 0.1667, 0.1738], ["Si", 1.0, 0.5, 0.2141], ["Si", 0.1667, 0.8333, 0.2141], ["Si", 0.0, 0.0, 0.2141], ["Si", 0.1667, 0.3333, 0.2141], ["Si", 0.3333, 0.6667, 0.2141], ["Si", 0.3333, 0.1667, 0.2141], ["Si", 0.5, 0.5, 0.2141], ["Si", 0.6667, 0.8333, 0.2141], ["Si", 0.5, 1.0, 0.2141], ["Si", 0.6667, 0.3333, 0.2141], ["Si", 0.8333, 0.6667, 0.2141], ["Si", 0.8333, 0.1667, 0.2141], ["C", 0.1667, 0.6667, 0.2275], ["C", 0.3333, 0.0, 0.2275], ["C", 0.1667, 0.1667, 0.2275], ["C", 0.3333, 0.5, 0.2275], ["C", 0.5, 0.8333, 0.2275], ["C", 0.5, 0.3333, 0.2275], ["C", 0.6667, 0.6667, 0.2275], ["C", 0.8333, 0.0, 0.2275], ["C", 0.6667, 0.1667, 0.2275], ["C", 0.8333, 0.5, 0.2275], ["C", 0.0, 0.8333, 0.2275], ["C", 0.0, 0.3333, 0.2275], ["H", 0.1667, 0.6667, 0.2502], ["H", 0.3333, 0.0, 0.2502], ["H", 0.1667, 0.1667, 0.2502], ["H", 0.3333, 0.5, 0.2502], ["H", 0.5, 0.8333, 0.2502], ["H", 0.5, 0.3333, 0.2502], ["H", 0.6667, 0.6667, 0.2502], ["H", 0.8333, 0.0, 0.2502], ["H", 0.6667, 0.1667, 0.2502], ["H", 0.8333, 0.5, 0.2502], ["H", 0.0, 0.8333, 0.2502], ["H", 0.0, 0.3333, 0.2502], ["N", 0.9475, 0.6933, 0.7389], ["B", 0.5101, 0.6211, 0.6724], ["O", 0.6706, 0.1227, 0.7769], ["O", 0.6517, 0.8417, 0.6166], ["O", 0.4557, 0.1483, 0.7803], ["N", 0.2034, 0.299, 0.854], ["N", 0.7021, 0.4751, 0.919], ["B", 0.0334, 0.6647, 0.7989], ["N", 0.437, 0.7053, 0.7455], ["B", 0.7893, 0.9297, 0.8441], ["O", 0.9246, 0.2871, 0.7826], ["O", 0.3858, 0.1386, 0.88], ["O", 0.309, 0.2217, 0.6658], ["O", 0.51, 0.0207, 0.613], ["N", 0.2892, 0.7995, 0.8664], ["B", 0.9953, 0.425, 0.7919], ["O", 0.8059, 0.1492, 0.6186], ["O", 0.6499, 0.1256, 0.7113], ["N", 0.6247, 0.661, 0.9086], ["O", 0.5639, 0.2893, 0.7027], ["B", 0.6416, 0.5372, 0.8991], ["N", 0.1836, 0.6946, 0.7467], ["O", 0.3817, 0.5082, 0.9261], ["B", 0.0244, 0.0036, 0.6457], ["O", 0.0193, 0.4831, 0.6179], ["O", 0.1187, 0.4729, 0.6619], ["B", 0.1653, 0.8501, 0.9394], ["N", 0.3697, 0.235, 0.824], ["O", 0.9968, 0.4862, 0.9657], ["O", 0.2783, 0.2982, 0.7704], ["O", 0.0749, 0.0879, 0.7824], ["O", 0.1181, 0.4625, 0.8076], ["N", 0.0443, 0.6156, 0.6995], ["Hf", 0.5488, 0.2799, 0.8577], ["O", 0.5475, 0.2129, 0.9272], ["B", 0.46, 0.2085, 0.8068], ["O", 0.1873, 0.0981, 0.7373], ["B", 0.1096, 0.4488, 0.6309], ["B", 0.382, 0.8531, 0.9525], ["N", 0.6486, 0.3709, 0.9669], ["B", 0.2489, 0.4957, 0.6761], ["O", 0.6684, 0.3275, 0.62], ["O", 0.3403, 0.6838, 0.6144], ["Hf", 0.7885, 0.7976, 0.9351], ["B", 0.7879, 0.2116, 0.7105], ["B", 0.275, 0.1298, 0.6431], ["O", 0.877, 0.9753, 0.7156], ["Hf", 0.6292, 0.984, 0.6408], ["B", 0.3251, 0.6896, 0.87], ["O", 0.8292, 0.036, 0.7746], ["B", 0.897, 0.0642, 0.9513], ["N", 0.8067, 0.6454, 0.9624], ["B", 0.1435, 0.8519, 0.6397], ["N", 0.1338, 0.6895, 0.8223], ["B", 0.6725, 0.4195, 0.6933], ["N", 0.2271, 0.8328, 0.6185], ["B", 0.1726, 0.5796, 0.8252], ["O", 0.4908, 0.9755, 0.9662], ["Hf", 0.2608, 0.9417, 0.8918], ["N", 0.3695, 0.5144, 0.6617], ["B", 0.7266, 0.5032, 0.9495], ["Hf", 0.336, 0.1897, 0.7059], ["O", 0.8932, 0.8704, 0.7597], ["N", 0.5061, 0.7331, 0.798], ["O", 0.7653, 0.6428, 0.619], ["O", 0.6744, 0.7536, 0.7346], ["O", 0.5858, 0.4703, 0.8737], ["B", 0.1852, 0.161, 0.7618], ["O", 0.7224, 0.4286, 0.6664], ["B", 0.3544, 0.47, 0.6319], ["B", 0.9983, 0.6926, 0.6797], ["O", 0.0824, 0.8728, 0.9198], ["O", 0.4152, 0.6856, 0.8905], ["O", 0.8549, 0.007, 0.9255], ["B", 0.4739, 0.6549, 0.7731], ["B", 0.806, 0.8684, 0.7336], ["O", 0.9732, 0.0046, 0.9661], ["B", 0.2777, 0.2625, 0.8361], ["O", 0.0056, 0.7713, 0.7891], ["N", 0.9129, 0.9389, 0.8513], ["B", 0.5379, 0.7177, 0.7237], ["N", 0.4905, 0.5101, 0.618], ["B", 0.3875, 0.4046, 0.7541], ["O", 0.3412, 0.7177, 0.9655], ["B", 0.5898, 0.1673, 0.7907], ["B", 0.1832, 0.7919, 0.8457], ["B", 0.0155, 0.9074, 0.8504], ["O", 0.4035, 0.0501, 0.6982], ["O", 0.6334, 0.6461, 0.6593], ["O", 0.3871, 0.1807, 0.9658], ["B", 0.1027, 0.5309, 0.6908], ["O", 0.2142, 0.5181, 0.703], ["B", 0.3331, 0.7935, 0.6294], ["B", 0.5492, 0.1463, 0.6927], ["O", 0.5089, 0.693, 0.6963], ["B", 0.9527, 0.7736, 0.7629], ["O", 0.6065, 0.1718, 0.6622], ["O", 0.1397, 0.4872, 0.9243], ["O", 0.4727, 0.5268, 0.7703], ["B", 0.2313, 0.4321, 0.8515], ["N", 0.1216, 0.8795, 0.8542], ["O", 0.9518, 0.5252, 0.7885], ["O", 0.1288, 0.8256, 0.9676], ["B", 0.082, 0.4471, 0.9514], ["O", 0.8555, 0.1516, 0.9654], ["N", 0.1687, 0.3836, 0.9622], ["B", 0.5835, 0.8267, 0.8168], ["O", 0.9698, 0.0062, 0.6197], ["N", 0.1504, 0.9845, 0.6471], ["O", 0.4045, 0.3831, 0.7267], ["B", 0.6325, 0.6022, 0.6314], ["B", 0.939, 0.0085, 0.7738], ["O", 0.9022, 0.7312, 0.69], ["O", 0.4143, 0.8397, 0.6533], ["O", 0.0532, 0.7247, 0.6538], ["B", 0.6554, 0.3226, 0.9106], ["B", 0.2458, 0.4595, 0.9354], ["O", 0.9192, 0.2988, 0.7121], ["B", 0.4718, 0.6205, 0.9069], ["O", 0.7239, 0.523, 0.7141], ["N", 0.6646, 0.9186, 0.8377], ["N", 0.302, 0.8674, 0.9299], ["B", 0.6637, 0.3058, 0.6483], ["O", 0.6716, 0.818, 0.9661], ["O", 0.3456, 0.179, 0.6181], ["N", 0.2519, 0.568, 0.8497], ["O", 0.7363, 0.981, 0.6764], ["B", 0.8101, 0.1543, 0.7783], ["B", 0.8584, 0.9947, 0.686], ["B", 0.0655, 0.6679, 0.7298], ["O", 0.6913, 0.2877, 0.8859], ["N", 0.5995, 0.2313, 0.8184], ["B", 0.5227, 0.2503, 0.953], ["B", 0.8493, 0.6494, 0.7142], ["O", 0.981, 0.0326, 0.6709], ["B", 0.3065, 0.6991, 0.7432], ["N", 0.2027, 0.3953, 0.6202]]}, "structure_after_r2scan": {"lattice_angstrom": [[9.228, 5.328, 0.0], [-9.228, 5.328, 0.0], [0.0, 0.0, 47.045]], "sites_fractional": [["Si", 0.0027, 0.4954, 0.5822], ["Si", 0.1768, 0.8305, 0.5847], ["Si", 0.9951, 0.9991, 0.5839], ["Si", 0.1723, 0.3397, 0.5819], ["Si", 0.3356, 0.668, 0.5796], ["Si", 0.3292, 0.1616, 0.584], ["Si", 0.4972, 0.4991, 0.5811], ["Si", 0.6631, 0.8361, 0.5821], ["Si", 0.5018, 0.0046, 0.579], ["Si", 0.6657, 0.3292, 0.5833], ["Si", 0.8193, 0.6614, 0.5852], ["Si", 0.8298, 0.1635, 0.5833], ["C", 0.1655, 0.6638, 0.5684], ["C", 0.3309, 1.0, 0.5686], ["C", 0.1651, 0.166, 0.5707], ["C", 0.3353, 0.5014, 0.5671], ["C", 0.4996, 0.8355, 0.5672], ["C", 0.498, 0.3296, 0.5704], ["C", 0.6635, 0.6677, 0.5687], ["C", 0.8327, 0.9991, 0.569], ["C", 0.6699, 0.1704, 0.5676], ["C", 0.8332, 0.5002, 0.5716], ["C", 0.9994, 0.8293, 0.5739], ["C", 0.9995, 0.3291, 0.5691], ["Si", 0.1661, 0.6663, 0.5288], ["Si", 0.3323, 0.0, 0.529], ["Si", 0.166, 0.1664, 0.5297], ["Si", 0.3338, 0.5003, 0.5281], ["Si", 0.5004, 0.8336, 0.5282], ["Si", 0.4994, 0.3318, 0.5296], ["Si", 0.6663, 0.6673, 0.529], ["Si", 0.8332, 0.0, 0.5292], ["Si", 0.6679, 0.1679, 0.5286], ["Si", 0.8333, 0.5002, 0.53], ["Si", 0.9997, 0.832, 0.5307], ["Si", 0.9996, 0.3318, 0.5292], ["C", 0.1667, 0.5, 0.5157], ["C", 0.3333, 0.8333, 0.5157], ["C", 0.1667, 1.0, 0.5157], ["C", 0.3333, 0.3333, 0.5157], ["C", 0.5, 0.6667, 0.5157], ["C", 0.5, 0.1667, 0.5157], ["C", 0.6667, 0.5, 0.5157], ["C", 0.8333, 0.8333, 0.5157], ["C", 0.6667, 1.0, 0.5157], ["C", 0.8333, 0.3333, 0.5157], ["C", 0.0, 0.6667, 0.5157], ["C", 0.0, 0.1667, 0.5157], ["Si", 0.1667, 0.5, 0.4755], ["Si", 0.3333, 0.8333, 0.4755], ["Si", 0.1667, 1.0, 0.4755], ["Si", 0.3333, 0.3333, 0.4755], ["Si", 0.5, 0.6667, 0.4755], ["Si", 0.5, 0.1667, 0.4755], ["Si", 0.6667, 0.5, 0.4755], ["Si", 0.8333, 0.8333, 0.4755], ["Si", 0.6667, 1.0, 0.4755], ["Si", 0.8333, 0.3333, 0.4755], ["Si", 0.0, 0.6667, 0.4755], ["Si", 0.0, 0.1667, 0.4755], ["C", 0.1667, 0.6667, 0.4621], ["C", 0.3333, 0.0, 0.4621], ["C", 0.1667, 0.1667, 0.4621], ["C", 0.3333, 0.5, 0.4621], ["C", 0.5, 0.8333, 0.4621], ["C", 0.5, 0.3333, 0.4621], ["C", 0.6667, 0.6667, 0.4621], ["C", 0.8333, 0.0, 0.4621], ["C", 0.6667, 0.1667, 0.4621], ["C", 0.8333, 0.5, 0.4621], ["C", 0.0, 0.8333, 0.4621], ["C", 0.0, 0.3333, 0.4621], ["Si", 0.1667, 0.6667, 0.4219], ["Si", 0.3333, 0.0, 0.4219], ["Si", 0.1667, 0.1667, 0.4219], ["Si", 0.3333, 0.5, 0.4219], ["Si", 0.5, 0.8333, 0.4219], ["Si", 0.5, 0.3333, 0.4219], ["Si", 0.6667, 0.6667, 0.4219], ["Si", 0.8333, 0.0, 0.4219], ["Si", 0.6667, 0.1667, 0.4219], ["Si", 0.8333, 0.5, 0.4219], ["Si", 0.0, 0.8333, 0.4219], ["Si", 0.0, 0.3333, 0.4219], ["C", 1.0, 0.5, 0.4087], ["C", 0.1667, 0.8333, 0.4087], ["C", 0.0, 0.0, 0.4087], ["C", 0.1667, 0.3333, 0.4087], ["C", 0.3333, 0.6667, 0.4087], ["C", 0.3333, 0.1667, 0.4087], ["C", 0.5, 0.5, 0.4087], ["C", 0.6667, 0.8333, 0.4087], ["C", 0.5, 1.0, 0.4087], ["C", 0.6667, 0.3333, 0.4087], ["C", 0.8333, 0.6667, 0.4087], ["C", 0.8333, 0.1667, 0.4087], ["Si", 1.0, 0.5, 0.3684], ["Si", 0.1667, 0.8333, 0.3684], ["Si", 0.0, 0.0, 0.3684], ["Si", 0.1667, 0.3333, 0.3684], ["Si", 0.3333, 0.6667, 0.3684], ["Si", 0.3333, 0.1667, 0.3684], ["Si", 0.5, 0.5, 0.3684], ["Si", 0.6667, 0.8333, 0.3684], ["Si", 0.5, 1.0, 0.3684], ["Si", 0.6667, 0.3333, 0.3684], ["Si", 0.8333, 0.6667, 0.3684], ["Si", 0.8333, 0.1667, 0.3684], ["C", 0.1667, 0.6667, 0.355], ["C", 0.3333, 0.0, 0.355], ["C", 0.1667, 0.1667, 0.355], ["C", 0.3333, 0.5, 0.355], ["C", 0.5, 0.8333, 0.355], ["C", 0.5, 0.3333, 0.355], ["C", 0.6667, 0.6667, 0.355], ["C", 0.8333, 0.0, 0.355], ["C", 0.6667, 0.1667, 0.355], ["C", 0.8333, 0.5, 0.355], ["C", 0.0, 0.8333, 0.355], ["C", 0.0, 0.3333, 0.355], ["H", 0.1667, 0.6667, 0.3323], ["H", 0.3333, 0.0, 0.3323], ["H", 0.1667, 0.1667, 0.3323], ["H", 0.3333, 0.5, 0.3323], ["H", 0.5, 0.8333, 0.3323], ["H", 0.5, 0.3333, 0.3323], ["H", 0.6667, 0.6667, 0.3323], ["H", 0.8333, 0.0, 0.3323], ["H", 0.6667, 0.1667, 0.3323], ["H", 0.8333, 0.5, 0.3323], ["H", 0.0, 0.8333, 0.3323], ["H", 0.0, 0.3333, 0.3323], ["Si", 0.9997, 0.4978, 0.0003], ["Si", 0.1593, 0.8332, 0.0008], ["Si", 0.9972, 0.0017, 0.0003], ["Si", 0.1685, 0.3398, 0.9978], ["Si", 0.337, 0.679, 0.9991], ["Si", 0.3401, 0.1682, 0.9995], ["Si", 0.5017, 0.5011, 0.0073], ["Si", 0.6685, 0.8314, 0.9991], ["Si", 0.4993, 0.9968, 0.9996], ["Si", 0.6685, 0.3415, 0.0009], ["Si", 0.8316, 0.6636, 0.9983], ["Si", 0.8364, 0.1639, 0.9994], ["C", 0.1658, 0.6673, 0.013], ["C", 0.3325, 0.9989, 0.0131], ["C", 0.1708, 0.1708, 0.0108], ["C", 0.3354, 0.5062, 0.0117], ["C", 0.5044, 0.8351, 0.0136], ["C", 0.4987, 0.3332, 0.0154], ["C", 0.6682, 0.6664, 0.0139], ["C", 0.8315, 0.9987, 0.0142], ["C", 0.6675, 0.1686, 0.0111], ["C", 0.8369, 0.5023, 0.0135], ["C", 0.9943, 0.8338, 0.0135], ["C", 0.0011, 0.3324, 0.0132], ["Si", 0.1665, 0.667, 0.0533], ["Si", 0.3327, 0.9995, 0.0533], ["Si", 0.1672, 0.1673, 0.0525], ["Si", 0.3331, 0.5012, 0.0538], ["Si", 0.501, 0.8339, 0.0534], ["Si", 0.4995, 0.3327, 0.0549], ["Si", 0.6677, 0.6673, 0.0542], ["Si", 0.8324, 0.9996, 0.0536], ["Si", 0.6672, 0.1666, 0.0527], ["Si", 0.8346, 0.5008, 0.0535], ["Si", 0.9981, 0.8329, 0.0534], ["Si", 0.9998, 0.3323, 0.0532], ["C", 0.1667, 0.5, 0.0668], ["C", 0.3333, 0.8333, 0.0668], ["C", 0.1667, 1.0, 0.0668], ["C", 0.3333, 0.3333, 0.0668], ["C", 0.5, 0.6667, 0.0668], ["C", 0.5, 0.1667, 0.0668], ["C", 0.6667, 0.5, 0.0668], ["C", 0.8333, 0.8333, 0.0668], ["C", 0.6667, 1.0, 0.0668], ["C", 0.8333, 0.3333, 0.0668], ["C", 0.0, 0.6667, 0.0668], ["C", 0.0, 0.1667, 0.0668], ["Si", 0.1667, 0.5, 0.107], ["Si", 0.3333, 0.8333, 0.107], ["Si", 0.1667, 1.0, 0.107], ["Si", 0.3333, 0.3333, 0.107], ["Si", 0.5, 0.6667, 0.107], ["Si", 0.5, 0.1667, 0.107], ["Si", 0.6667, 0.5, 0.107], ["Si", 0.8333, 0.8333, 0.107], ["Si", 0.6667, 1.0, 0.107], ["Si", 0.8333, 0.3333, 0.107], ["Si", 0.0, 0.6667, 0.107], ["Si", 0.0, 0.1667, 0.107], ["C", 0.1667, 0.6667, 0.1204], ["C", 0.3333, 0.0, 0.1204], ["C", 0.1667, 0.1667, 0.1204], ["C", 0.3333, 0.5, 0.1204], ["C", 0.5, 0.8333, 0.1204], ["C", 0.5, 0.3333, 0.1204], ["C", 0.6667, 0.6667, 0.1204], ["C", 0.8333, 0.0, 0.1204], ["C", 0.6667, 0.1667, 0.1204], ["C", 0.8333, 0.5, 0.1204], ["C", 0.0, 0.8333, 0.1204], ["C", 0.0, 0.3333, 0.1204], ["Si", 0.1667, 0.6667, 0.1606], ["Si", 0.3333, 0.0, 0.1606], ["Si", 0.1667, 0.1667, 0.1606], ["Si", 0.3333, 0.5, 0.1606], ["Si", 0.5, 0.8333, 0.1606], ["Si", 0.5, 0.3333, 0.1606], ["Si", 0.6667, 0.6667, 0.1606], ["Si", 0.8333, 0.0, 0.1606], ["Si", 0.6667, 0.1667, 0.1606], ["Si", 0.8333, 0.5, 0.1606], ["Si", 0.0, 0.8333, 0.1606], ["Si", 0.0, 0.3333, 0.1606], ["C", 1.0, 0.5, 0.1738], ["C", 0.1667, 0.8333, 0.1738], ["C", 0.0, 0.0, 0.1738], ["C", 0.1667, 0.3333, 0.1738], ["C", 0.3333, 0.6667, 0.1738], ["C", 0.3333, 0.1667, 0.1738], ["C", 0.5, 0.5, 0.1738], ["C", 0.6667, 0.8333, 0.1738], ["C", 0.5, 1.0, 0.1738], ["C", 0.6667, 0.3333, 0.1738], ["C", 0.8333, 0.6667, 0.1738], ["C", 0.8333, 0.1667, 0.1738], ["Si", 1.0, 0.5, 0.2141], ["Si", 0.1667, 0.8333, 0.2141], ["Si", 0.0, 0.0, 0.2141], ["Si", 0.1667, 0.3333, 0.2141], ["Si", 0.3333, 0.6667, 0.2141], ["Si", 0.3333, 0.1667, 0.2141], ["Si", 0.5, 0.5, 0.2141], ["Si", 0.6667, 0.8333, 0.2141], ["Si", 0.5, 1.0, 0.2141], ["Si", 0.6667, 0.3333, 0.2141], ["Si", 0.8333, 0.6667, 0.2141], ["Si", 0.8333, 0.1667, 0.2141], ["C", 0.1667, 0.6667, 0.2275], ["C", 0.3333, 0.0, 0.2275], ["C", 0.1667, 0.1667, 0.2275], ["C", 0.3333, 0.5, 0.2275], ["C", 0.5, 0.8333, 0.2275], ["C", 0.5, 0.3333, 0.2275], ["C", 0.6667, 0.6667, 0.2275], ["C", 0.8333, 0.0, 0.2275], ["C", 0.6667, 0.1667, 0.2275], ["C", 0.8333, 0.5, 0.2275], ["C", 0.0, 0.8333, 0.2275], ["C", 0.0, 0.3333, 0.2275], ["H", 0.1667, 0.6667, 0.2502], ["H", 0.3333, 0.0, 0.2502], ["H", 0.1667, 0.1667, 0.2502], ["H", 0.3333, 0.5, 0.2502], ["H", 0.5, 0.8333, 0.2502], ["H", 0.5, 0.3333, 0.2502], ["H", 0.6667, 0.6667, 0.2502], ["H", 0.8333, 0.0, 0.2502], ["H", 0.6667, 0.1667, 0.2502], ["H", 0.8333, 0.5, 0.2502], ["H", 0.0, 0.8333, 0.2502], ["H", 0.0, 0.3333, 0.2502], ["N", 0.9284, 0.6559, 0.7404], ["B", 0.4943, 0.6077, 0.6729], ["O", 0.6547, 0.0929, 0.7784], ["O", 0.6545, 0.8496, 0.6165], ["O", 0.4745, 0.1715, 0.7788], ["N", 0.2002, 0.268, 0.8566], ["N", 0.7131, 0.4778, 0.9187], ["B", 0.9994, 0.617, 0.8016], ["N", 0.4049, 0.6521, 0.7477], ["B", 0.7558, 0.8769, 0.85], ["O", 0.9095, 0.2519, 0.7801], ["O", 0.3922, 0.1023, 0.8753], ["O", 0.2718, 0.1846, 0.6679], ["O", 0.5125, 0.0195, 0.6127], ["N", 0.265, 0.7651, 0.8669], ["B", 0.9633, 0.3786, 0.7947], ["O", 0.8085, 0.1513, 0.6177], ["O", 0.6915, 0.1999, 0.7087], ["N", 0.6232, 0.6536, 0.9086], ["O", 0.5462, 0.302, 0.6953], ["B", 0.6412, 0.5306, 0.8995], ["N", 0.1443, 0.623, 0.7516], ["O", 0.3796, 0.4963, 0.9262], ["B", 0.9942, 0.96, 0.6446], ["O", 0.0186, 0.4749, 0.6166], ["O", 0.1027, 0.4358, 0.6591], ["B", 0.1533, 0.8409, 0.9389], ["N", 0.3892, 0.2511, 0.8236], ["O", 0.9974, 0.4845, 0.9651], ["O", 0.2538, 0.2657, 0.7729], ["O", 0.0528, 0.0494, 0.783], ["O", 0.0688, 0.4039, 0.8143], ["N", 0.0123, 0.5477, 0.7046], ["Hf", 0.5559, 0.2678, 0.8577], ["O", 0.5365, 0.221, 0.9254], ["B", 0.479, 0.226, 0.806], ["O", 0.1762, 0.0736, 0.7383], ["B", 0.1034, 0.4298, 0.63], ["B", 0.3736, 0.8477, 0.952], ["N", 0.6479, 0.3681, 0.9661], ["B", 0.2244, 0.4687, 0.6751], ["O", 0.6655, 0.3257, 0.6181], ["O", 0.3426, 0.6779, 0.6142], ["Hf", 0.7998, 0.7945, 0.933], ["B", 0.8022, 0.1846, 0.6998], ["B", 0.2447, 0.0993, 0.6443], ["O", 0.8492, 0.93, 0.7156], ["Hf", 0.631, 0.994, 0.64], ["B", 0.3015, 0.6562, 0.8718], ["O", 0.8075, 0.9979, 0.774], ["B", 0.8949, 0.0595, 0.951], ["N", 0.8087, 0.644, 0.9622], ["B", 0.1474, 0.8289, 0.6442], ["N", 0.095, 0.6393, 0.8256], ["B", 0.6656, 0.4306, 0.689], ["N", 0.2254, 0.8237, 0.62], ["B", 0.1271, 0.5258, 0.8307], ["O", 0.482, 0.9722, 0.9651], ["Hf", 0.2491, 0.919, 0.8902], ["N", 0.3572, 0.5039, 0.6613], ["B", 0.7312, 0.5024, 0.9492], ["Hf", 0.33, 0.1738, 0.7074], ["O", 0.8741, 0.8332, 0.7601], ["N", 0.4658, 0.6998, 0.8001], ["O", 0.7626, 0.6443, 0.6191], ["O", 0.647, 0.7237, 0.7385], ["O", 0.5795, 0.4549, 0.875], ["B", 0.1669, 0.1293, 0.7634], ["O", 0.7279, 0.436, 0.6632], ["B", 0.3492, 0.4623, 0.6316], ["B", 0.0223, 0.6575, 0.6844], ["O", 0.062, 0.8522, 0.9195], ["O", 0.4085, 0.6669, 0.8898], ["O", 0.8546, 0.0027, 0.9251], ["B", 0.4466, 0.6157, 0.7763], ["B", 0.781, 0.8283, 0.7355], ["O", 0.9778, 0.0072, 0.9656], ["B", 0.288, 0.2547, 0.8379], ["O", 0.9751, 0.7252, 0.7912], ["N", 0.8738, 0.881, 0.8601], ["B", 0.5113, 0.6805, 0.7261], ["N", 0.4888, 0.5067, 0.6178], ["B", 0.3716, 0.3725, 0.7584], ["O", 0.3391, 0.7133, 0.9647], ["B", 0.5937, 0.1642, 0.7905], ["B", 0.1526, 0.7504, 0.8474], ["B", 0.9827, 0.8611, 0.855], ["O", 0.4277, 0.0595, 0.7006], ["O", 0.6224, 0.6441, 0.6594], ["O", 0.3837, 0.1844, 0.9655], ["B", 0.0449, 0.4305, 0.7019], ["O", 0.1915, 0.4631, 0.7032], ["B", 0.3334, 0.7827, 0.6299], ["B", 0.565, 0.1703, 0.692], ["O", 0.4974, 0.676, 0.698], ["B", 0.9299, 0.7317, 0.7644], ["O", 0.6109, 0.1771, 0.6602], ["O", 0.1396, 0.4802, 0.9239], ["O", 0.4547, 0.492, 0.7756], ["B", 0.2091, 0.3941, 0.8563], ["N", 0.099, 0.8471, 0.8541], ["O", 0.9208, 0.4788, 0.7905], ["O", 0.1256, 0.8288, 0.9676], ["B", 0.0818, 0.4429, 0.9511], ["O", 0.8537, 0.1484, 0.9649], ["N", 0.167, 0.3786, 0.9622], ["B", 0.5522, 0.7857, 0.8191], ["O", 0.9733, 0.0018, 0.6186], ["N", 0.1221, 0.9481, 0.6487], ["O", 0.3963, 0.3578, 0.7311], ["B", 0.6276, 0.6006, 0.6317], ["B", 0.9178, 0.9702, 0.7744], ["O", 0.934, 0.7141, 0.6906], ["O", 0.4251, 0.8389, 0.6525], ["O", 0.1123, 0.7126, 0.6623], ["B", 0.6586, 0.3249, 0.9104], ["B", 0.2447, 0.4513, 0.9355], ["O", 0.9452, 0.2845, 0.7043], ["B", 0.4697, 0.6097, 0.9069], ["O", 0.7129, 0.5324, 0.7099], ["N", 0.6425, 0.8754, 0.8392], ["N", 0.2887, 0.8562, 0.9296], ["B", 0.668, 0.311, 0.6463], ["O", 0.6795, 0.8173, 0.9652], ["O", 0.3169, 0.1539, 0.6192], ["N", 0.2155, 0.5244, 0.8545], ["O", 0.7715, 0.0572, 0.6845], ["B", 0.7922, 0.1186, 0.7783], ["B", 0.8448, 0.9781, 0.6886], ["B", 0.0313, 0.6058, 0.7338], ["O", 0.6995, 0.2856, 0.8868], ["N", 0.6122, 0.2329, 0.8179], ["B", 0.5186, 0.2537, 0.9522], ["B", 0.8533, 0.6344, 0.7131], ["O", 0.902, 0.9501, 0.6663], ["B", 0.27, 0.6366, 0.747], ["N", 0.2025, 0.3863, 0.6179]]}, "definitions": "The barrier for holes is the channel's valence edge less the insulator's, and that for electrons is the insulator's conduction edge less the channel's. By our own rule, the glass's valence edge passes over one filled level for every 20 anions, which in oxides usually puts it 0.2 to 0.7 eV under the highest, and with nitrogen can put it further. Its conduction edge passes over up to as many empty levels that are spread over fewer than ten atoms.", "run_times": ["r²SCAN and HSE06 on the channel's crystal (8 atoms): 8 s on 16 vCPUs (Intel Xeon).", "melt, quench and vibrations of the glass with PET-MAD, 6 runs (134 atoms): 1,932 to 4,497 s each on 4 vCPUs (AMD EPYC, Intel Xeon).", "r²SCAN relaxation of the glass in the DFT code, 6 runs (134 atoms): 381 to 824 s each on 16 vCPUs (AMD EPYC, Intel Xeon).", "levels of the glass in the DFT code, once with HSE06 and twice with dielectric-dependent PBE0, 6 runs (134 atoms): 260 to 467 s each on 16 vCPUs (AMD EPYC).", "melt and quench of the insulator on the channel with PET-MAD, 10 runs (305 atoms): 695 to 1,688 s each on 16 vCPUs (AMD EPYC, Intel Xeon).", "r²SCAN relaxation of the stack in the DFT code, 10 runs (401 atoms): 182 to 498 s each on 16 vCPUs (AMD EPYC, Intel Xeon)."]}